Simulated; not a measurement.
{"formula": "Ba2CaSnS4", "space_group": "P2/m", "property": "Bader charges", "method": {"name": "r²SCAN+rVV10, with Bader's analysis of the density", "program": "our DFT code", "known_error": "In our tests on over 100 crystals, our DFT code's and VASP's mean charges of an element differed by 0.01 e in the median, and by about 0.3 e at most, in perchlorates, where our DFT code's match a calculation with all the electrons."}, "notes": ["Sites are numbered by element in the order of the structure's list, and are given only where an element's atoms differ by 0.05 e or more.", "A Bader charge is not an oxidation state: in a salt it's usually smaller, and in an alloy it also counts how the atoms share the space.", "Our own script averages the atoms' charges, and gives any maximum of the density on a bond between two like atoms of a non-metal or metalloid to those atoms.", "The values leave out spin–orbit coupling.", "The remaining notes are on the crystal's structure and ground state.", "The gap in r²SCAN+rVV10 is typically 20 to 30% too narrow, by our tests."], "values": {"mean_charges_e": {"Ba": 1.44, "Ca": 1.54, "Sn": 1.05, "S": -1.36}, "charges_of_unlike_sites_e": {"S1": -1.4, "S2": -1.32}, "mean_basin_volumes_Å3": {"Ba": 26.6, "Ca": 14.2, "Sn": 23.9, "S": 33.3}}, "structure": {"cell": {"a": 7.408, "b": 4.292, "c": 7.477, "beta": 109.38}, "sites": [["Ba", "1a", 0, 0, 0], ["Ba", "1f", 0, 0.5, 0.5], ["Ca", "1e", 0.5, 0.5, 0], ["Sn", "1g", 0.5, 0, 0.5], ["S", "2m", 0.2748, 0, 0.7629], ["S", "2n", 0.2722, 0.5, 0.2517]], "relaxed_in": "r²SCAN+rVV10", "starting_structure": "a calculated one from the Alexandria database"}, "ground_state": {"method": "r²SCAN+rVV10", "program": "our DFT code", "energy_above_hull_meV_per_atom": 99, "magnetic_order": "none"}, "run_times": {"this_property": ["Our DFT code, r²SCAN+rVV10 single point with Bader charges (8 atoms, 168 k-points): 19 s on 4 vCPUs (AMD EPYC)."]}}